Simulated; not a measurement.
{"formula": "SrAl2Si2O8", "space_group": "C2/c", "property": "band gap", "method": {"name": "HSE06, without phonons or spin–orbit coupling, but for the values that name the coupling", "program": "dft"}, "notes": ["HSE06's band edges were sought on its k-mesh, at points where the ground state's bands lie at or near their edges, and where its own levels pointed to a narrower gap. So a place that symmetry doesn't fix is usually taken from those bands, and is only rough.", "Coordinates of k are in the reciprocal axes of the conventional cell.", "The remaining notes are on the crystal's structure and ground state.", "A real form can lie above another if it is made at high pressure or temperature. DFT can also misrank two forms, as r²SCAN puts rutile above anatase, and hcp Co above bcc."], "values": {"band_gap_eV": 6.54, "gap_type": "indirect, but nearly direct", "valence_top_at": "near k = (0.64, 0, 0.16)", "conduction_bottom_at": "Γ", "least_direct_gap_eV": 6.56, "least_direct_gap_at": "Γ", "band_gap_with_spin_orbit_eV": 6.54}, "structure": {"cell": {"a": 13.088, "b": 13, "c": 8.405, "beta": 99.95}, "sites": [["Sr", "8f", 0.1847, 0.2473, 0.202], ["Al", "8f", 0.0799, 0.3704, 0.5231], ["Al", "8f", 0.1332, 0.0728, 0.8863], ["Si", "8f", 0.0786, 0.1371, 0.5126], ["Si", "8f", 0.1416, 0.4237, 0.8992], ["O", "8f", 0.0461, 0.1319, 0.9948], ["O", "8f", 0.0545, 0.3742, 0.9923], ["O", "8f", 0.1078, 0.25, 0.4473], ["O", "8f", 0.1196, 0.0593, 0.3876], ["O", "8f", 0.1318, 0.4532, 0.3952], ["O", "8f", 0.1386, 0.1242, 0.6969], ["O", "8f", 0.1437, 0.3754, 0.7224], ["O", "8f", 0.2498, 0.3785, 0.0042]], "relaxed_in": "r²SCAN", "starting_structure": "a calculated one from the Materials Project"}, "ground_state": {"method": "r²SCAN", "program": "dft", "energy_above_hull_meV_per_atom": 9, "band_gap_eV": 5.42, "magnetic_order": "none"}, "notes_on_the_results": {"notes": ["Spin–orbit coupling doesn't change the gap in r²SCAN on this structure, and so is taken not to change HSE06's.", "The remaining notes are on the crystal's structure and ground state.", "The crystal lies 9 meV per atom above another structure of this formula, one from OQMD in space group P2_1/c."], "on_the_method": {"known_error": "In our tests on 19 crystals other than halides to which it gave over 6 eV, HSE06 missed the measured gap, mostly an edge of absorption, by 0.65 eV on average, and was usually too narrow."}}, "run_times": {"this_property": ["HSE06 single point with band energies (52 atoms, 8 k-points, bands at 1 k-point): 39 s on 16 vCPUs (AMD EPYC).", "r²SCAN+SOC single point with band energies (52 atoms, 18 k-points, with a search for the band edges over many further k-points): 34 s on 16 vCPUs (AMD EPYC).", "Together these used 19 vCPU-minutes.", "Of these, the runs added for a study of the band edges with spin–orbit coupling (methods run: r²SCAN+SOC) used 9.1 vCPU-minutes.", "A calculation may also rest on runs that weren't added for it."]}}